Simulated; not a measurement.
{"formula": "Cs2AgBiBr6", "space_group": "Fm-3m", "property": "an insulator's gap by GW with its levels iterated, and r²SCAN's screening held", "method": {"name": "evGW₀, starting from the crystal as relaxed in r²SCAN+rVV10", "program": "VASP 6.6.1; our DFT code", "as_run": ["evGW₀, by VASP on top of our DFT code's G₀W₀, on the structure that r²SCAN+rVV10 relaxed in our DFT code, without spin–orbit coupling or phonons. The levels in G are iterated, while the orbitals and the screening stay r²SCAN's."], "by_quantity": ["band gap, least direct gap: evGW₀"], "in_general": "The quasiparticle levels are put back into the Green's function until they reproduce themselves, while the orbitals and the screening stay r²SCAN's. That suits s and p semiconductors, and fails where r²SCAN's bands are poor. Spin–orbit coupling and phonons are left out. On nine simple solids it missed measured gaps, with phonons' effect removed, by 0.1 eV on average and 0.4 at worst. Those tests extrapolated the basis, where this calculation takes our DFT code's correction for it, and their errors needn't hold where compact d or f levels form a band edge. Our DFT code calculates the first step and VASP the further cycles. Our own scripts extrapolate the first step in k-points, apply our DFT code's correction for the incomplete basis, add the cycles' change, and interpolate onto denser bands."}, "notes": ["evGW₀, by VASP on top of our DFT code's G₀W₀, on the structure that r²SCAN+rVV10 relaxed in our DFT code, without spin–orbit coupling or phonons. The levels in G are iterated, while the orbitals and the screening stay r²SCAN's."], "caution": "Some of these results are doubtful; see the notes after them.", "structure": {"cell": {"a": 11.236}, "sites": [["Cs", "8c", 0.25, 0.25, 0.25], ["Ag", "4a", 0, 0, 0], ["Bi", "4b", 0.5, 0.5, 0.5], ["Br", "24e", 0.2472, 0, 0]], "relaxed_in": "r²SCAN+rVV10", "starting_structure": "a calculated one from the Materials Project"}, "values": {"band_gap_by_evGW₀_in_eV": 3.03, "least_direct_gap_by_evGW₀_in_eV": 4.12}, "notes_on_the_results": {"notes": ["Band gap by evGW₀: 3.03 eV, indirect, from X to L. The least direct gap is 4.12 eV, at a point near k = (0.79, 0.47, 0.24). Here k is in the reciprocal axes of the conventional cell.", "Between the two edge states r²SCAN gives a gap of 1.61 eV, one step of GW from it gives 2.83 and evGW₀ gives 3.03.", "One step keeps only the share Z of the correction, 0.77 at the top and 0.79 at the bottom.", "Convergence: the first step is our DFT code's, extrapolated in its k-mesh, and with that program's own correction for its incomplete basis, which VASP's cycles lack. What the cycles add to it is VASP's, on 8 k-points with the screening cut off at 100 eV. The numerical error is about ±0.28 eV, its largest part from the first step. That error's share from the basis isn't measured for this crystal, but is taken as 40% of G₀W₀'s correction for it, and at least 0.25 eV, with more for the cycles.", "The compact d levels of Ag converge very slowly with the basis in GW, so where they form a band edge, the gap rests on our DFT code's correction for that basis, and may be off by a few tenths of an eV. Spin–orbit coupling on Bi can narrow the gap by tenths of an eV or more where its p or d states form a band edge, above all a degenerate one."], "on_the_method": {"caveats": ["The compact d levels of Ag converge very slowly with the basis in GW, so where they form a band edge, the gap rests on our DFT code's correction for that basis, and may be off by a few tenths of an eV.", "The numerical error is about ±0.28 eV, its largest part from the first step. That error's share from the basis isn't measured for this crystal, but is taken as 40% of G₀W₀'s correction for it, and at least 0.25 eV, with more for the cycles."], "uncertainty_of_the_calculation": {"band gap": "0.28 eV"}}}, "run_times": {"this_calculation": ["Our DFT code, G₀W₀@r²SCAN quasiparticle energies with their ground state, 2 runs (10 atoms, 852 bands, 100 eV screening cutoff): 4.0 min (2×2×2 k-mesh) and 4.8 min (16 k-points) on 4 vCPUs (Intel Xeon).", "Our DFT code, G₀W₀@r²SCAN quasiparticle energies without the basis correction, with their ground state (10 atoms, 16 k-points, 852 bands, 100 eV screening cutoff): 81 s on 4 vCPUs (Intel Xeon).", "Our DFT code, G₀W₀@r²SCAN quasiparticle energies with the basis correction, with their ground state (10 atoms, 16 k-points, 459 bands, 101 eV screening cutoff): 20 s on 4 vCPUs (Intel Xeon).", "Our DFT code, r²SCAN+rVV10 single point with band energies (10 atoms, 3×3×3 k-mesh, bands at 1 k-point): 25 s on 4 vCPUs (Intel Xeon)."]}}